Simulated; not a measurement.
{"formula": "Ba3Sn2O7", "space_group": "I4/mmm", "property": "pair of antisites", "of": {"defect": "Ba and Sn on each other's sites", "charge": 0}, "method": {"name": "r²SCAN supercell, relaxed in a fixed cell", "program": "dft", "known_error": "It wasn't checked against measurement; in our tests larger cells changed it by up to 0.52 eV, and may change it by more where the two atoms aren't neighbours or leave their sites."}, "notes": ["Two nearby atoms of unlike elements, from among Ba and Sn, were exchanged in a supercell of 108 atoms that repeats every 12.4 Å, and all atoms were relaxed in the fixed cell.", "Only the neutral defect was calculated, though in a crystal with a gap a charged one may cost less.", "An element's sites are numbered in the order in which the structure lists them.", "The values leave out spin–orbit coupling.", "The remaining notes are on the crystal's structure and ground state.", "The gap in r²SCAN is typically 20 to 30% too narrow, by our tests."], "structure": {"cell": {"a": 4.148, "c": 21.564}, "sites": [["Ba", "2a", 0, 0, 0], ["Ba", "4e", 0, 0, 0.1853], ["Sn", "4e", 0, 0, 0.4038], ["O", "2b", 0, 0, 0.5], ["O", "4e", 0, 0, 0.3084], ["O", "8g", 0, 0.5, 0.0952]], "relaxed_in": "r²SCAN", "starting_structure": "a calculated one from the Open Quantum Materials Database"}, "values": {"energy_to_exchange_two_nearby_atoms_eV": 6.7}, "ground_state": {"method": "r²SCAN", "program": "dft", "energy_above_hull_meV_per_atom": 0, "magnetic_order": "none"}, "notes_on_the_results": {"notes": ["The cheapest pair is Ba2–Sn (3.51 Å), whose exchange takes 6.70 eV.", "The mean distance to the atoms that were nearest to each site goes from 2.86 to 2.67 Å with Sn on Ba2's site (9 O, which end at 1.99 to 4.06 Å) and from 2.07 to 2.45 Å with Ba on Sn's site (6 O). Those atoms are each site's nearest before the swap, and needn't be so afterwards. The distances that shorten by 0.4 Å or more, to under 3.6 Å, are 1 Ba–O from 2.94 to 2.42 Å, 1 O–Sn from 2.65 to 1.99 Å, 2 O–Sn from 2.84 to 2.07 Å, 1 O–Sn from 2.94 to 2.18 Å, 1 Sn–Sn from 3.51 to 3.07 Å, 2 O–Sn from 2.84 to 2.36 Å and 6 more, which may include new bonds. In all, 6 O move by 0.6 to 1.1 Å.", "The crystal's gap in r²SCAN is 2.62 eV, and the swap leaves 4.0 electrons in it, about 0.7 eV above the valence band. Further filled levels lie up to about 0.3 eV above the valence band.", "A learned potential (PET-OMat) gave DFT its first guesses, and found no other low minimum by pushing the atoms around this pair, leaving aside any in which it goes back. Also relaxed: Ba1–Sn (3.59 Å), 0.86 eV higher."]}, "run_times": {"this_property": ["The learned potential PET-OMat, relaxations of a supercell with an antisite pair (108 atoms, 2 defect positions): 85 s on 16 vCPUs (AMD EPYC).", "r²SCAN relaxation in a fixed cell, 3 runs (108 atoms, 9 k-points): from 84 s (5 steps) to 1.8 min (7 steps) on 16 vCPUs (Intel Xeon), summing to 4.8 min.", "r²SCAN single point, 5 runs (108 atoms): from 74 s (16 k-points) to 2.3 min (9 k-points, spin-polarised) on 16 vCPUs (Intel Xeon), summing to 8.3 min.", "r²SCAN single point, 2 runs (12 atoms): 7 s (81 k-points) and 11 s (144 k-points) on 4 vCPUs (Intel Xeon 6975P-C).", "Together these used 3.9 vCPU-hours.", "Its runs, timed or not, include those on the perfect crystal."]}}